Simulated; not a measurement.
{"formula": "ZnAs2", "space_group": "P2_1/c", "property": "infrared spectrum", "method": {"name": "r²SCAN, from the harmonic vibrations at Γ and the Born charges", "program": "dft", "known_error": "In our tests of r²SCAN on 200 measured infrared and Raman lines of 41 crystals, half of the frequencies were within 1.6% and nine in ten within 7%, soft ones worst, but no intensity was compared with a measurement."}, "notes": ["By symmetry, the optical modes are 18Ag + 18Bg, seen in Raman spectra alone; and 17Au + 16Bu, seen in infrared spectra alone.", "Only a few kinds of bond are examined in naming a mode's motion, so it may also stretch others.", "The lines are at their harmonic, transverse frequencies. Stability away from Γ wasn't calculated. Intensities are areas, averaged over directions and for a mole of the formula as it's written. A relative one has the largest as 100, and is null where symmetry forbids the line. Brackets give the direction of the field that is absorbed. Only the main shares of the kinetic energy are given."], "structure": {"cell": {"a": 9.274, "b": 7.69, "c": 8.015, "beta": 102.48}, "sites": [["Zn", "4e", 0.0817, 0.2493, 0.3946], ["Zn", "4e", 0.3888, 0.6002, 0.2232], ["As", "4e", 0.067, 0.7442, 0.8924], ["As", "4e", 0.2377, 0.5127, 0.4329], ["As", "4e", 0.2434, 0.5082, 0.9364], ["As", "4e", 0.3852, 0.5759, 0.7194]], "relaxed_in": "r²SCAN", "starting_structure": "a measured one from the Crystallography Open Database"}, "values": {"infrared_active_lines": 33, "strongest_line_cm-1": 173, "its_intensity_km_per_mol": 38.3, "total_intensity_km_per_mol": 190, "highest_polar_longitudinal_frequency_cm-1": 271, "lines": [{"frequency_cm-1": 54, "symmetry": "Ag", "relative_intensity": null, "raman_active": true, "kinetic_energy": "As 72%, Zn 28%"}, {"frequency_cm-1": 58, "symmetry": "Bg", "relative_intensity": null, "raman_active": true, "kinetic_energy": "As 66%, Zn 34%"}, {"frequency_cm-1": 64, "symmetry": "Bu (⊥ b)", "relative_intensity": 2, "raman_active": false, "kinetic_energy": "As 69%, Zn 31%"}, {"frequency_cm-1": 64, "symmetry": "Ag", "relative_intensity": null, "raman_active": true, "kinetic_energy": "As 73%, Zn 27%"}, {"frequency_cm-1": 67, "symmetry": "Ag", "relative_intensity": null, "raman_active": true, "kinetic_energy": "As 58%, Zn 42%"}, {"frequency_cm-1": 71, "symmetry": "Bg", "relative_intensity": null, "raman_active": true, "kinetic_energy": "As 65%, Zn 35%"}, {"frequency_cm-1": 72, "symmetry": "Bu (⊥ b)", "relative_intensity": 3, "raman_active": false, "kinetic_energy": "As 63%, Zn 37%"}, {"frequency_cm-1": 74, "symmetry": "Ag", "relative_intensity": null, "raman_active": true, "kinetic_energy": "As 54%, Zn 46%"}, {"frequency_cm-1": 75, "symmetry": "Au (∥ b)", "relative_intensity": 0, "raman_active": false, "kinetic_energy": "As 80%, Zn 20%"}, {"frequency_cm-1": 75, "symmetry": "Bg", "relative_intensity": null, "raman_active": true, "kinetic_energy": "As 79%, Zn 21%"}, {"frequency_cm-1": 78, "symmetry": "Au (∥ b)", "relative_intensity": 2, "raman_active": false, "kinetic_energy": "As 55%, Zn 45%"}, {"frequency_cm-1": 79, "symmetry": "Bg", "relative_intensity": null, "raman_active": true, "kinetic_energy": "As 69%, Zn 31%"}, {"frequency_cm-1": 81, "symmetry": "Au (∥ b)", "relative_intensity": 0, "raman_active": false, "kinetic_energy": "As 53%, Zn 47%"}, {"frequency_cm-1": 87, "symmetry": "Ag", "relative_intensity": null, "raman_active": true, "kinetic_energy": "Zn 55%, As 45%"}, {"frequency_cm-1": 87, "symmetry": "Bu (⊥ b)", "relative_intensity": 3, "raman_active": false, "kinetic_energy": "Zn 54%, As 46%"}, {"frequency_cm-1": 92, "symmetry": "Bg", "relative_intensity": null, "raman_active": true, "kinetic_energy": "As 59%, Zn 41%"}, {"frequency_cm-1": 95, "symmetry": "Bg", "relative_intensity": null, "raman_active": true, "kinetic_energy": "Zn 55%, As 45%"}, {"frequency_cm-1": 96, "symmetry": "Ag", "relative_intensity": null, "raman_active": true, "kinetic_energy": "As 52%, Zn 48%"}, {"frequency_cm-1": 97, "symmetry": "Au (∥ b)", "relative_intensity": 0, "raman_active": false, "kinetic_energy": "As 51%, Zn 49%"}, {"frequency_cm-1": 99, "symmetry": "Bu (⊥ b)", "relative_intensity": 3, "raman_active": false, "kinetic_energy": "As 53%, Zn 47%"}, {"frequency_cm-1": 100, "symmetry": "Au (∥ b)", "relative_intensity": 0, "raman_active": false, "kinetic_energy": "Zn 51%, As 49%"}, {"frequency_cm-1": 107, "symmetry": "Ag", "relative_intensity": null, "raman_active": true, "kinetic_energy": "Zn 61%, As 39%"}, {"frequency_cm-1": 133, "symmetry": "Ag", "relative_intensity": null, "raman_active": true, "kinetic_energy": "As 82%, Zn 18%"}, {"frequency_cm-1": 141, "symmetry": "Au (∥ b)", "relative_intensity": 3, "raman_active": false, "kinetic_energy": "As 69%, Zn 31%"}, {"frequency_cm-1": 147, "symmetry": "Bg", "relative_intensity": null, "raman_active": true, "kinetic_energy": "Zn 76%, As 24%"}, {"frequency_cm-1": 155, "symmetry": "Bg", "relative_intensity": null, "raman_active": true, "kinetic_energy": "Zn 66%, As 34%"}, {"frequency_cm-1": 160, "symmetry": "Bu (⊥ b)", "relative_intensity": 5, "raman_active": false, "kinetic_energy": "Zn 70%, As 30%"}, {"frequency_cm-1": 165, "symmetry": "Au (∥ b)", "relative_intensity": 1, "raman_active": false, "kinetic_energy": "Zn 60%, As 40%"}, {"frequency_cm-1": 167, "symmetry": "Bu (⊥ b)", "relative_intensity": 53, "raman_active": false, "kinetic_energy": "As 74%, Zn 26%"}, {"frequency_cm-1": 173, "symmetry": "Au (∥ b)", "relative_intensity": 100, "raman_active": false, "kinetic_energy": "Zn 74%, As 26%", "motion": "stretches Zn–As"}, {"frequency_cm-1": 176, "symmetry": "Bu (⊥ b)", "relative_intensity": 55, "raman_active": false, "kinetic_energy": "Zn 73%, As 27%", "motion": "stretches Zn–As"}, {"frequency_cm-1": 177, "symmetry": "Ag", "relative_intensity": null, "raman_active": true, "kinetic_energy": "Zn 70%, As 30%", "motion": "stretches Zn–As"}, {"frequency_cm-1": 184, "symmetry": "Bg", "relative_intensity": null, "raman_active": true, "kinetic_energy": "As 60%, Zn 40%", "motion": "stretches Zn–As"}, {"frequency_cm-1": 193, "symmetry": "Bu (⊥ b)", "relative_intensity": 41, "raman_active": false, "kinetic_energy": "Zn 58%, As 42%", "motion": "stretches Zn–As"}, {"frequency_cm-1": 196, "symmetry": "Bg", "relative_intensity": null, "raman_active": true, "kinetic_energy": "Zn 62%, As 38%", "motion": "stretches Zn–As"}, {"frequency_cm-1": 197, "symmetry": "Ag", "relative_intensity": null, "raman_active": true, "kinetic_energy": "Zn 51%, As 49%", "motion": "stretches Zn–As"}, {"frequency_cm-1": 198, "symmetry": "Au (∥ b)", "relative_intensity": 0, "raman_active": false, "kinetic_energy": "Zn 60%, As 40%", "motion": "stretches Zn–As"}, {"frequency_cm-1": 207, "symmetry": "Bu (⊥ b)", "relative_intensity": 18, "raman_active": false, "kinetic_energy": "As 89%", "motion": "stretches Zn–As"}, {"frequency_cm-1": 213, "symmetry": "Bg", "relative_intensity": null, "raman_active": true, "kinetic_energy": "As 75%, Zn 25%", "motion": "stretches Zn–As"}, {"frequency_cm-1": 214, "symmetry": "Au (∥ b)", "relative_intensity": 14, "raman_active": false, "kinetic_energy": "As 70%, Zn 30%", "motion": "stretches Zn–As"}, {"frequency_cm-1": 217, "symmetry": "Bg", "relative_intensity": null, "raman_active": true, "kinetic_energy": "As 76%, Zn 24%", "motion": "stretches Zn–As"}, {"frequency_cm-1": 217, "symmetry": "Ag", "relative_intensity": null, "raman_active": true, "kinetic_energy": "As 85%", "motion": "stretches Zn–As and As–As"}, {"frequency_cm-1": 220, "symmetry": "Ag", "relative_intensity": null, "raman_active": true, "kinetic_energy": "As 67%, Zn 33%", "motion": "stretches Zn–As"}, {"frequency_cm-1": 220, "symmetry": "Au (∥ b)", "relative_intensity": 1, "raman_active": false, "kinetic_energy": "As 82%, Zn 18%", "motion": "stretches Zn–As"}, {"frequency_cm-1": 222, "symmetry": "Bu (⊥ b)", "relative_intensity": 23, "raman_active": false, "kinetic_energy": "As 66%, Zn 34%", "motion": "stretches Zn–As"}, {"frequency_cm-1": 224, "symmetry": "Bg", "relative_intensity": null, "raman_active": true, "kinetic_energy": "As 68%, Zn 32%", "motion": "stretches Zn–As"}, {"frequency_cm-1": 230, "symmetry": "Bu (⊥ b)", "relative_intensity": 49, "raman_active": false, "kinetic_energy": "As 68%, Zn 32%", "motion": "stretches Zn–As"}, {"frequency_cm-1": 241, "symmetry": "Au (∥ b)", "relative_intensity": 8, "raman_active": false, "kinetic_energy": "As 76%, Zn 24%", "motion": "stretches Zn–As"}, {"frequency_cm-1": 242, "symmetry": "Bg", "relative_intensity": null, "raman_active": true, "kinetic_energy": "As 93%", "motion": "stretches As–As"}, {"frequency_cm-1": 243, "symmetry": "Bu (⊥ b)", "relative_intensity": 1, "raman_active": false, "kinetic_energy": "As 99%", "motion": "stretches As–As"}, {"frequency_cm-1": 244, "symmetry": "Ag", "relative_intensity": null, "raman_active": true, "kinetic_energy": "As 98%", "motion": "stretches As–As"}, {"frequency_cm-1": 246, "symmetry": "Au (∥ b)", "relative_intensity": 7, "raman_active": false, "kinetic_energy": "As 89%", "motion": "stretches As–As and Zn–As"}, {"frequency_cm-1": 249, "symmetry": "Bu (⊥ b)", "relative_intensity": 36, "raman_active": false, "kinetic_energy": "As 83%, Zn 17%", "motion": "stretches As–As and Zn–As"}, {"frequency_cm-1": 250, "symmetry": "Ag", "relative_intensity": null, "raman_active": true, "kinetic_energy": "As 83%, Zn 17%", "motion": "stretches Zn–As and As–As"}, {"frequency_cm-1": 252, "symmetry": "Ag", "relative_intensity": null, "raman_active": true, "kinetic_energy": "As 74%, Zn 26%", "motion": "stretches Zn–As"}, {"frequency_cm-1": 253, "symmetry": "Au (∥ b)", "relative_intensity": 12, "raman_active": false, "kinetic_energy": "As 89%", "motion": "stretches As–As and Zn–As"}, {"frequency_cm-1": 254, "symmetry": "Bg", "relative_intensity": null, "raman_active": true, "kinetic_energy": "As 89%", "motion": "stretches As–As and Zn–As"}, {"frequency_cm-1": 256, "symmetry": "Au (∥ b)", "relative_intensity": 14, "raman_active": false, "kinetic_energy": "As 90%", "motion": "stretches As–As and Zn–As"}, {"frequency_cm-1": 256, "symmetry": "Bg", "relative_intensity": null, "raman_active": true, "kinetic_energy": "As 84%, Zn 16%", "motion": "stretches Zn–As and As–As"}, {"frequency_cm-1": 257, "symmetry": "Ag", "relative_intensity": null, "raman_active": true, "kinetic_energy": "As 90%", "motion": "stretches Zn–As and As–As"}, {"frequency_cm-1": 260, "symmetry": "Bu (⊥ b)", "relative_intensity": 5, "raman_active": false, "kinetic_energy": "As 84%, Zn 16%", "motion": "stretches Zn–As"}, {"frequency_cm-1": 264, "symmetry": "Bg", "relative_intensity": null, "raman_active": true, "kinetic_energy": "As 86%", "motion": "stretches Zn–As and As–As"}, {"frequency_cm-1": 265, "symmetry": "Bu (⊥ b)", "relative_intensity": 14, "raman_active": false, "kinetic_energy": "As 94%", "motion": "stretches As–As"}, {"frequency_cm-1": 265, "symmetry": "Ag", "relative_intensity": null, "raman_active": true, "kinetic_energy": "As 80%, Zn 20%", "motion": "stretches Zn–As and As–As"}, {"frequency_cm-1": 267, "symmetry": "Ag", "relative_intensity": null, "raman_active": true, "kinetic_energy": "As 70%, Zn 30%", "motion": "stretches Zn–As"}, {"frequency_cm-1": 267, "symmetry": "Au (∥ b)", "relative_intensity": 7, "raman_active": false, "kinetic_energy": "As 82%, Zn 18%", "motion": "stretches Zn–As"}, {"frequency_cm-1": 268, "symmetry": "Bu (⊥ b)", "relative_intensity": 14, "raman_active": false, "kinetic_energy": "As 73%, Zn 27%", "motion": "stretches Zn–As"}, {"frequency_cm-1": 270, "symmetry": "Bg", "relative_intensity": null, "raman_active": true, "kinetic_energy": "As 88%", "motion": "stretches As–As and Zn–As"}, {"frequency_cm-1": 271, "symmetry": "Au (∥ b)", "relative_intensity": 0, "raman_active": false, "kinetic_energy": "As 87%", "motion": "stretches As–As and Zn–As"}]}, "ground_state": {"method": "r²SCAN", "program": "dft", "energy_above_hull_meV_per_atom": 0, "magnetic_order": "none"}, "notes_on_the_results": {"notes": ["The Born charges, as means over directions and each element's atoms, are 1.63 for Zn and −0.82 for As. A line's dipole needn't follow from the mean Born charges, since their principal values run from 0.87 to 2.25 for Zn and from −1.32 to −0.17 for As.", "The remaining notes are on the crystal's structure and ground state.", "At its size, the gap in r²SCAN is typically 20 to 40% too narrow, by our tests, and can be under half the real one."]}, "run_times": {"this_property": ["r²SCAN DFPT Γ-point phonons, permittivity and Born charges with their ground state (24 atoms, 72 k-points, further k-points of its own for the field's response): 14 min on 16 vCPUs (AMD EPYC)."]}}